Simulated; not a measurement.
{"formula": "LaCuO2", "space_group": "P6_3/mmc", "property": "dielectric response", "method": {"name": "r²SCAN perturbation theory, at 0 K", "program": "dft", "known_error": "In our tests against measurements, in r²SCAN, electronic permittivities under 5, in transition metals' compounds, were typically 10% off (4 crystals), and static ones under 20 were 4% off (85, mostly measured at room temperature)."}, "notes": ["Our six compounds of Cu had electronic permittivities 15 to 38% too high.", "The indices and the reflectance, at normal incidence, hold well below the gap and above the vibrations, and the polarisability is by Clausius and Mossotti's relation. A single permittivity is a mean over directions, and the single index and the reflectance follow from the mean electronic permittivity. The principal indices are listed lowest first, and the birefringence is their spread.", "Tensors have x along a and y in the plane of a and b, and a Born tensor is that of the atom at its site's listed position, with a row for each direction of the field.", "The listed frequencies are harmonic, at Γ and transverse, with each degenerate set given once. Stability away from Γ wasn't calculated.", "The remaining notes are on the crystal's structure and ground state.", "r²SCAN binds monovalent Cu in oxides too weakly against divalent Cu and the metal, by about 0.1 eV for each Cu atom in our test against measurement. So it makes Cu₂O unstable against CuO and Cu, though the real one is stable.", "r²SCAN puts Cu's and Ag's filled d levels too high, so such a compound's gap is typically 0.8 to 1.5 eV too narrow, and can close."], "values": {"static_permittivity": 12.2, "electronic_permittivity": 4.57, "ionic_permittivity": 7.63, "refractive_index": 2.14, "principal_refractive_indices": [2.047, 2.181, 2.181], "birefringence": 0.134, "reflectance_below_the_gap": 0.131, "electronic_polarisability_Å3_per_formula_unit": 9.38, "static_permittivity_tensor": [[14.1, 0, 0], [0, 14.1, 0], [0, 0, 8.34]], "electronic_permittivity_tensor": [[4.76, 0, 0], [0, 4.76, 0], [0, 0, 4.19]], "born_charges_e": [{"site": "La", "mean": 4.16, "tensor": [[4.58, 0, 0], [0, 4.58, 0], [0, 0, 3.33]]}, {"site": "Cu", "mean": 0.23, "tensor": [[-0.34, 0, 0], [0, -0.34, 0], [0, 0, 1.37]]}, {"site": "O", "mean": -2.2, "tensor": [[-2.12, 0, 0], [0, -2.12, 0], [0, 0, -2.35]]}], "infrared_active_frequencies_cm-1": [116, 195, 282, 617], "permittivity_that_each_adds": [2.62, 1.01, 3.63, 0.38], "other_optical_frequencies_cm-1": [30, 108, 145, 195, 238, 301, 333, 643, 651, 709], "highest_polar_longitudinal_frequency_cm-1": 700}, "measured": ["Measured on LaCuO2 (3-layer polytype, R-3m): highest zone-centre phonon 652 cm⁻¹ (powder, Raman)."], "structure": {"cell": {"a": 3.851, "c": 11.267}, "sites": [["La", "2a", 0, 0, 0], ["Cu", "2c", "1/3", "2/3", 0.25], ["O", "4f", "1/3", "2/3", 0.0907]], "relaxed_in": "r²SCAN", "starting_structure": "a calculated one from the Open Quantum Materials Database"}, "ground_state": {"method": "r²SCAN", "program": "dft", "energy_above_hull_meV_per_atom": 19, "magnetic_order": "none"}, "notes_on_the_results": {"notes": ["Of the 7.63 that the ions add to the mean permittivity, 3.63 comes from the vibration at 282 cm⁻¹ (kinetic energy 86% O), 2.62 from that at 116 cm⁻¹ (67% Cu and 32% La) and 1.01 from that at 195 cm⁻¹ (42% Cu, 41% La and 17% O). The polar vibrations' mean frequency, weighted by what each adds and taken over inverse squares, is 169 cm⁻¹.", "The lowest optical vibration's kinetic energy is 82% La and 18% O, and the highest one's 79% O and 21% Cu.", "The structure's symmetry forbids piezoelectricity."]}, "run_times": {"this_property": ["r²SCAN DFPT Γ-point phonons, permittivity and Born charges with their ground state (8 atoms, 147 k-points, further k-points of its own for the field's response): 25 s on 16 vCPUs (AMD EPYC)."]}}